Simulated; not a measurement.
{"material": "amorphous SiO₂/largely crystalline HfO₂ with an oxide layer of 50% In and 50% Sr", "family": "dipole layers between amorphous silica and largely crystalline hafnia", "design": {"dopant": "Sr", "codopant": "In", "share": 50}, "added_cations_1e14_per_cm2": {"In": 3.63, "Sr": 3.63}, "method": "Learned potentials made this structure. NEP89 quenched the two films, and PET-MAD relaxed them, and then, with every mass set to 25 u, melted the middle of the stack at 5000 K, held it at 3200 K for 4.5 ps, cooled it to 1400 K in 9 ps and then to 100 K, and relaxed it. r²SCAN at 500 eV (PAW, Γ point, dipole correction) then relaxed it for up to 12 steps, towards 0.12 eV/Å. Atoms tagged 0 stayed where the potentials put them, and those tagged 2 moved as one body. The undoped stacks' and crystalline oxides' values were calculated beforehand in the DFT code, with the same PAW files. A threshold shift is the vacuum step of a blank, which is the same stack with a layer of HfO₂, less this stack's.", "check_against_measurements": "This method missed its check: for six elements, differences between mean shifts were 0.32 V off, where 0.25 was allowed and predicting no change gives 0.44. That supports a large change's direction, and not its size. The other quantities are unchecked. No measured shift was compared for In. Measured with Sr alone, in other stacks: the most negative of five caps of unknown dose (Kirsch et al., Applied Physics Letters, 2008), whose shifts were 0.25 to 0.6 V in size (Sivasubramani et al., VLSI Symposium 2007).", "limits": "There is no silicon channel, gate metal or fixed charge, and the layer was put at the interface by hand. The potentials have no explicit long-range electrostatics. PET-MAD's energies favour large dipoles more than r²SCAN's do, so it probably exaggerates differences between layers. The slab's free faces can set its gap. The melt's height is fixed by an assumed volume for each oxide, which the added thickness mostly repeats.", "note": "This is one small glass. Its step scatters from glass to glass by 0.6 to 1.2 V, depending on the layer, so only the mean of many is a prediction. A state's shares are as the DFT code divides it among the atoms, and another division would give other shares.", "zero_of_the_shifts": "The blank only adds HfO₂ to HfO₂, which should shift nothing, yet its vacuum step lies 0.26 ± 0.05 V from that of the stack with no layer, for an unknown cause. So the zero of these shifts is unsure by about that much, and those from the blank were mostly more negative than the measured ones.", "threshold_shift_of_all_cells_V": {"mean": -0.814, "standard_error": 0.07, "cells": 127, "mean_from_the_stack_with_no_layer": -0.549}, "r2SCAN": {"vacuum_step_hafnia_less_silica_eV": -0.844, "slab_gap_eV": 3.52, "highest_filled_state_shares": {"O": 0.96, "Si": 0.0, "Hf": 0.04, "Sr": 0.0, "In": 0.0}, "lowest_empty_state_shares": {"O": 0.54, "Si": 0.03, "Hf": 0.07, "Sr": 0.06, "In": 0.3}, "threshold_shift_V": -0.422, "largest_force_left_eV_per_angstrom": 0.363, "dopants": {"In": {"effective_coordination_number": 5.05, "oxygen_bond_angstrom": 2.153, "share_of_its_oxygens_on_Si": 0.4, "share_of_its_oxygens_on_Hf": 0.65}, "Sr": {"effective_coordination_number": 5.54, "oxygen_bond_angstrom": 2.611, "share_of_its_oxygens_on_Si": 0.53, "share_of_its_oxygens_on_Hf": 0.47}}, "Si_O_Si_bridges": 42, "oxygens_on_one_Si": 12, "O_O_bonds": 0}, "structure_from_the_learned_potentials": {"cell_angstrom": [10.5, 10.5, 29.0], "elements": "O O Si O O O O O O Si Si O Si Si Si O O O Si O O O Si O O O Si Si O O Si O O O Si O Si O O Si O O O O O Si O Si O Si Si O O Si Si Si O O O O O Si O O O O Si Si O O O O Hf O O Hf Hf O O Hf O O O Hf O O O O O O O O O Hf O O O Hf Hf O O Hf O Hf O O Hf O Hf O Hf O O O Hf O Hf Hf O O O O O Hf Hf O Hf Hf Hf Hf O O O O O O Hf O O O O Hf O O O Sr O In In O O O Sr O O O In Sr O Sr In O", "tags": "011110111000001011111011111000010110111000100010011000110110111011010101211221211111222112112222112221111222212121111222221121121111112211222222111111111111111111", "positions_angstrom": [[4.499, 5.243, 8.023], [1.8, 2.57, 9.869], [4.724, 4.342, 12.719], [4.459, 10.226, 14.06], [2.843, 7.756, 11.55], [5.368, 9.921, 7.853], [4.594, 6.188, 15.221], [9.003, 10.448, 10.615], [7.807, 7.984, 10.152], [0.792, 3.009, 8.674], [7.914, 2.068, 6.399], [8.447, 5.785, 8.533], [2.76, 0.124, 5.659], [0.438, 2.083, 5.889], [7.779, 6.344, 9.905], [2.792, 8.955, 5.246], [0.968, 6.021, 11.557], [5.614, 8.139, 13.766], [9.907, 6.39, 12.021], [8.818, 5.774, 11.001], [7.35, 9.433, 12.444], [0.823, 3.657, 5.504], [3.94, 8.61, 10.653], [5.326, 3.33, 11.559], [5.952, 1.224, 9.856], [7.854, 2.273, 11.255], [1.601, 1.926, 11.388], [3.788, 9.513, 8.047], [1.086, 4.467, 7.955], [6.609, 2.054, 5.394], [2.963, 7.455, 6.076], [4.76, 7.575, 9.699], [4.731, 3.863, 5.769], [5.901, 5.418, 13.092], [4.753, 5.979, 9.445], [4.02, 1.155, 5.24], [2.589, 6.125, 11.48], [9.671, 8.084, 11.989], [4.922, 9.387, 11.588], [8.201, 5.135, 7.076], [9.337, 1.757, 5.646], [6.716, 5.608, 6.507], [10.47, 1.818, 11.74], [8.079, 3.522, 7.103], [2.84, 0.066, 7.278], [6.01, 0.874, 8.269], [6.285, 5.662, 9.96], [5.057, 2.26, 5.927], [9.622, 5.495, 6.305], [9.245, 1.631, 10.667], [6.241, 1.946, 11.296], [3.342, 8.028, 7.554], [1.396, 0.926, 5.199], [5.08, 5.308, 6.494], [8.305, 10.191, 16.279], [5.872, 6.611, 14.256], [7.493, 1.018, 7.59], [2.282, 0.506, 11.788], [3.377, 5.324, 12.655], [1.676, 6.366, 6.093], [3.377, 5.509, 10.199], [5.715, 9.708, 12.969], [9.789, 2.565, 9.412], [4.261, 6.503, 5.696], [3.302, 9.627, 9.584], [9.676, 5.575, 13.376], [0.707, 5.04, 6.443], [8.406, 9.032, 11.292], [0.707, 1.94, 7.471], [2.248, 2.959, 12.444], [5.08, 1.998, 7.54], [5.869, 1.019, 12.573], [9.178, 4.73, 22.262], [7.905, 10.398, 17.941], [2.642, 2.502, 16.608], [3.926, 2.143, 23.368], [7.426, 2.144, 23.37], [9.242, 4.272, 16.076], [5.675, 6.092, 23.743], [2.246, 9.061, 18.487], [0.528, 7.762, 18.112], [7.546, 5.242, 18.148], [1.98, 9.577, 16.325], [9.414, 9.016, 18.49], [0.422, 8.866, 21.986], [9.179, 3.288, 23.792], [3.926, 8.865, 21.983], [5.633, 5.005, 20.147], [3.847, 10.256, 18.134], [3.93, 6.144, 21.784], [1.517, 1.168, 14.47], [9.202, 10.258, 20.142], [7.42, 8.864, 21.985], [9.171, 9.978, 22.269], [7.424, 6.146, 21.784], [9.172, 0.844, 23.742], [2.317, 2.241, 19.501], [0.462, 6.33, 19.707], [5.674, 9.982, 22.272], [7.431, 3.615, 21.976], [2.175, 3.285, 23.786], [0.442, 1.286, 19.73], [8.976, 7.499, 19.653], [1.993, 3.749, 18.135], [9.2, 2.308, 19.854], [0.426, 6.146, 21.783], [5.679, 4.732, 22.261], [5.675, 0.847, 23.749], [0.423, 7.389, 23.372], [5.59, 2.189, 19.483], [3.925, 7.39, 23.372], [3.309, 7.452, 17.631], [9.17, 8.534, 23.797], [2.129, 4.975, 20.03], [9.163, 3.855, 18.25], [2.269, 7.533, 19.944], [7.239, 6.395, 19.725], [0.424, 2.142, 23.366], [2.174, 6.09, 23.739], [3.928, 3.614, 21.974], [2.174, 0.843, 23.739], [0.422, 0.895, 21.783], [5.61, 7.387, 19.229], [7.453, 1.129, 19.563], [7.421, 7.389, 23.373], [0.422, 5.094, 18.12], [3.979, 4.376, 15.819], [2.174, 9.977, 22.267], [1.166, 0.937, 16.385], [3.895, 6.334, 19.494], [3.88, 4.753, 18.004], [9.269, 4.986, 20.112], [2.18, 10.264, 20.188], [6.995, 0.024, 15.453], [3.932, 0.895, 21.785], [2.174, 8.533, 23.795], [4.073, 0.905, 19.718], [0.313, 2.466, 17.859], [7.422, 0.895, 21.786], [0.426, 3.615, 21.972], [5.671, 8.536, 23.801], [2.178, 4.729, 22.261], [9.175, 6.092, 23.741], [5.677, 3.29, 23.787], [0.51, 10.375, 18.255], [7.471, 2.519, 15.36], [7.182, 6.573, 15.15], [9.144, 6.273, 15.327], [1.699, 6.978, 16.381], [0.394, 7.373, 14.921], [5.609, 3.471, 16.356], [4.354, 3.378, 14.008], [4.953, 9.104, 16.229], [5.782, 10.323, 20.189], [8.816, 8.648, 16.538], [2.017, 4.941, 16.009], [3.441, 1.411, 13.438], [1.195, 9.359, 13.498], [9.581, 0.656, 15.881], [0.714, 3.796, 14.188], [5.915, 3.845, 18.33], [7.648, 2.518, 17.926]]}, "structure_after_r2SCAN": {"cell_angstrom": [10.5, 10.5, 29.0], "elements": "O O Si O O O O O O Si Si O Si Si Si O O O Si O O O Si O O O Si Si O O Si O O O Si O Si O O Si O O O O O Si O Si O Si Si O O Si Si Si O O O O O Si O O O O Si Si O O O O Hf O O Hf Hf O O Hf O O O Hf O O O O O O O O O Hf O O O Hf Hf O O Hf O Hf O O Hf O Hf O Hf O O O Hf O Hf Hf O O O O O Hf Hf O Hf Hf Hf Hf O O O O O O Hf O O O O Hf O O O Sr O In In O O O Sr O O O In Sr O Sr In O", "tags": "011110111000001011111011111000010110111000100010011000110110111011010101211221211111222112112222112221111222212121111222221121121111112211222222111111111111111111", "positions_angstrom": [[4.499, 5.243, 8.023], [1.865, 2.583, 9.824], [5.143, 4.453, 12.713], [4.845, 10.15, 13.996], [3.09, 7.761, 11.579], [5.368, 9.921, 7.853], [5.211, 6.063, 15.251], [9.184, 10.444, 10.526], [7.939, 7.979, 10.177], [0.792, 3.009, 8.674], [7.914, 2.068, 6.399], [8.447, 5.785, 8.533], [2.76, 0.124, 5.659], [0.438, 2.083, 5.889], [7.914, 6.34, 9.957], [2.792, 8.955, 5.246], [1.219, 6.014, 11.658], [6.01, 8.062, 13.69], [10.125, 6.466, 12.034], [9.031, 5.797, 11.019], [7.593, 9.529, 12.396], [0.823, 3.657, 5.504], [4.122, 8.59, 10.599], [5.587, 3.44, 11.491], [6.044, 1.285, 9.826], [8.039, 2.238, 11.26], [1.79, 1.999, 11.389], [3.788, 9.513, 8.047], [1.086, 4.467, 7.955], [6.609, 2.054, 5.394], [2.963, 7.455, 6.076], [4.861, 7.563, 9.586], [4.731, 3.863, 5.769], [6.396, 5.432, 13.076], [4.876, 5.956, 9.434], [4.02, 1.155, 5.24], [2.836, 6.13, 11.533], [9.88, 8.119, 11.907], [5.192, 9.304, 11.492], [8.201, 5.135, 7.076], [9.337, 1.757, 5.646], [6.716, 5.608, 6.507], [10.668, 1.77, 11.715], [8.079, 3.522, 7.103], [2.84, 0.066, 7.278], [6.01, 0.874, 8.269], [6.394, 5.68, 10.014], [5.057, 2.26, 5.927], [9.622, 5.495, 6.305], [9.428, 1.602, 10.671], [6.428, 2.017, 11.229], [3.342, 8.028, 7.554], [1.396, 0.926, 5.199], [5.08, 5.308, 6.494], [9.24, 10.187, 16.342], [6.424, 6.595, 14.28], [7.493, 1.018, 7.59], [2.589, 0.627, 11.783], [3.771, 5.422, 12.69], [1.676, 6.366, 6.093], [3.539, 5.484, 10.238], [5.98, 9.583, 12.878], [9.842, 2.596, 9.424], [4.261, 6.503, 5.696], [3.382, 9.614, 9.607], [9.967, 5.817, 13.478], [0.707, 5.04, 6.443], [8.633, 9.05, 11.245], [0.707, 1.94, 7.471], [2.442, 3.092, 12.376], [5.08, 1.998, 7.54], [5.974, 1.076, 12.45], [10.296, 4.863, 22.294], [8.923, 10.427, 18.002], [3.818, 2.476, 16.762], [5.045, 2.276, 23.399], [8.545, 2.277, 23.401], [10.206, 4.483, 16.146], [6.794, 6.226, 23.774], [3.336, 9.163, 18.512], [1.605, 7.889, 18.135], [8.632, 5.416, 18.148], [3.021, 9.708, 16.358], [10.507, 9.144, 18.52], [1.541, 9.0, 22.018], [10.298, 3.421, 23.823], [5.044, 8.999, 22.015], [6.767, 5.112, 20.158], [4.945, 10.329, 18.174], [5.049, 6.277, 21.816], [2.336, 1.305, 14.565], [10.318, 10.381, 20.164], [8.539, 8.998, 22.016], [10.289, 10.112, 22.301], [8.543, 6.279, 21.816], [10.29, 0.977, 23.773], [3.382, 2.331, 19.581], [1.538, 6.492, 19.761], [6.792, 10.115, 22.304], [8.549, 3.749, 22.007], [3.294, 3.418, 23.817], [1.506, 1.397, 19.785], [10.083, 7.643, 19.702], [3.068, 3.875, 18.265], [10.281, 2.439, 19.885], [1.545, 6.28, 21.814], [6.797, 4.865, 22.292], [6.793, 0.98, 23.78], [1.542, 7.522, 23.404], [6.659, 2.306, 19.41], [5.043, 7.523, 23.404], [4.367, 7.52, 17.654], [10.289, 8.667, 23.828], [3.229, 5.087, 20.071], [10.243, 4.007, 18.299], [3.362, 7.635, 19.973], [8.327, 6.53, 19.767], [1.543, 2.276, 23.398], [3.292, 6.223, 23.77], [5.047, 3.747, 22.006], [3.293, 0.977, 23.771], [1.541, 1.028, 21.814], [6.688, 7.524, 19.321], [8.514, 1.246, 19.588], [8.539, 7.523, 23.405], [1.494, 5.236, 18.214], [4.896, 4.129, 15.876], [3.292, 10.11, 22.299], [2.221, 1.082, 16.466], [5.003, 6.437, 19.522], [4.974, 4.798, 18.064], [10.331, 5.125, 20.148], [3.293, 10.353, 20.218], [7.934, 0.054, 15.534], [5.051, 1.028, 21.816], [3.293, 8.666, 23.826], [5.161, 1.013, 19.737], [1.394, 2.609, 17.888], [8.54, 1.029, 21.817], [1.545, 3.748, 22.004], [6.79, 8.67, 23.833], [3.297, 4.862, 22.292], [10.293, 6.225, 23.772], [6.796, 3.423, 23.819], [1.605, 10.492, 18.308], [8.677, 2.555, 15.436], [7.774, 6.791, 15.125], [9.784, 6.499, 15.498], [2.75, 6.867, 16.482], [1.394, 7.109, 14.993], [6.723, 3.585, 16.237], [4.792, 3.423, 13.952], [5.826, 9.259, 16.156], [6.891, 10.473, 20.22], [9.74, 8.609, 16.579], [2.983, 4.815, 16.225], [3.926, 1.512, 13.211], [2.189, 9.343, 13.831], [10.548, 0.609, 15.989], [1.532, 4.446, 14.214], [7.012, 3.982, 18.262], [8.741, 2.642, 17.948]]}, "run_times": ["melt and quench of 2 cells with the learned potential PET-MAD, 64 runs (162 atoms): 3,182 to 5,678 s each on 4 vCPUs (AMD EPYC, Intel Xeon).", "r²SCAN relaxation, 128 runs (162 atoms): 132 to 921 s each on 16 vCPUs (AMD EPYC, Intel Xeon).", "HSE06 single point, 4 runs (162 atoms): 503 to 770 s each on 16 vCPUs (AMD EPYC)."]}